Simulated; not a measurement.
{"formula": "Sr2MgZn2", "space_group": "C2/c", "property": "plasma frequency and Fermi velocity", "method": {"name": "r²SCAN", "program": "The DFT code and BoltzTraP2 26.3.1", "known_error": "In our tests on 28 metals, its plasma frequencies missed the measured ones by 13% in the median and were mostly too high, most of all in the magnets Fe and FeSn, at 1.7 and 2.6 times the measured."}, "notes": ["BoltzTraP2 interpolated the bands from 4201 irreducible k-points. The sums over the Fermi surface are at 300 K, without spin–orbit coupling. The plasma frequency is Drude's, unscreened. All electrons are taken to have one mean free path λ, which isn't calculated. Correlations that make electrons heavier are left out."], "structure": {"cell": {"a": 10.829, "b": 6.281, "c": 8.786, "beta": 103.61}, "sites": [["Sr", "8f", 0.1462, 0.1488, 0.145], ["Mg", "4e", 0, 0.6245, 0.25], ["Zn", "8f", 0.1462, 0.3486, 0.5002]], "relaxed_in": "r²SCAN", "starting_structure": "a calculated one from the Alexandria database"}, "values": {"plasma_frequency_eV": 3.03, "rms_fermi_velocity_1e5_m_per_s": 3.52, "resistivity_times_mean_free_path_1e-16_ohm_m2": 21.2, "lowest_plasma_frequency_eV": 2.62, "highest_plasma_frequency_eV": 3.4, "resistivity_times_mean_free_path_along_best_axis_1e-16_ohm_m2": 19.0, "resistivity_times_mean_free_path_along_worst_axis_1e-16_ohm_m2": 25.7}, "ground_state": {"method": "r²SCAN", "program": "dft", "energy_above_hull_meV_per_atom": 9, "magnetic_order": "none"}, "notes_on_the_results": {"notes": ["The plasma frequency is 3.40 eV at 6° from [10−1], 3.01 at 6° from [101] and 2.62 along b, with a root mean square of 3.03. On their own k-mesh, these sums have 0.82 states per eV and atom at the Fermi level.", "The resistivity times λ is 19.0 × 10⁻¹⁶ Ω m² at 5° from [10−1], 19.9 at 7° from [101] and 25.7 along b, with a harmonic mean of 21.2."]}, "run_times": {"this_property": ["r²SCAN single point with band energies, 10 runs (10 atoms, 192 k-points): from 14 s (bands at 73 k-points) to 64 s (bands at 2,101 k-points) on 16 vCPUs (AMD EPYC), summing to 5.9 min.", "BoltzTraP2, band interpolation and Boltzmann transport, 4 runs (10 atoms, 6 bands): from 2 s (73 irreducible k-points) to 9 s (1,507 irreducible k-points) on 4 vCPUs (AMD EPYC), summing to 17 s.", "BoltzTraP2, band interpolation and Boltzmann transport (10 atoms, 6 bands, 4,201 irreducible k-points): 53 s on 32 vCPUs (AMD EPYC).", "Together these used 2.1 vCPU-hours."]}}